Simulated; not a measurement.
{"formula": "NbCo2", "space_group": "Fd-3m", "property": "relaxed structure and formation energy", "method": {"name": "r²SCAN", "program": "dft", "known_error": "On magnetic metals in our tests, it missed measured formation enthalpies by 0.08 eV per atom and volumes by 2% on average."}, "notes": ["A learned potential took the relaxation's first steps, and DFT finished it. No distortion of lower symmetry was looked for, except any that an order of spins or orbitals brings, so the crystal may be unstable against one.", "The hull is built from a list of measured and predicted phases of these elements, in the same method. Most of those were relaxed by a learned potential and then loosely by DFT, which in a few left the potential's cell as it was.", "In our tests the cohesive energies of 22 transition metals missed by 0.4 eV per atom on average, and a compound carries its elements' errors in proportion.", "The states at the Fermi level are averaged over about 0.1 eV.", "The formation energy is relative to bcc Nb and ferromagnetic fcc Co (lower in r²SCAN than its usual form).", "r²SCAN puts the magnetic metals Cr, Fe and Co too low in energy beside many of their compounds, so one that has been made can seem unstable, most of all where that element is among its competing phases. In our tests, the formation energies of CoSb, Co₂P, Zr₂Co, HfCo₂, FeGe, FeSi and Cr₃Si lay about 0.1 to 0.2 eV per atom above measured ones, but those of Pt's alloys with Cr or Fe (CrPt₃, FePt, FePt₃ and Fe₃Pt) lay about as far below.", "r²SCAN can give a metal moments that are too large, or that the real one lacks, and can choose the wrong order."], "structure": {"origin_choice": 2, "cell": {"a": 6.777}, "sites": [["Nb", "8a", 0.125, 0.125, 0.125], ["Co", "16d", 0.5, 0.5, 0.5]], "relaxed_in": "r²SCAN", "before_relaxation": {"source": "a measured one from the Crystallography Open Database", "space_group": "Fd-3m", "origin_choice": 2, "cell": {"a": 6.774}, "sites": [["Nb", "8a", 0.125, 0.125, 0.125], ["Co", "16d", 0.5, 0.5, 0.5]]}}, "values": {"formation_energy_eV_per_atom": -0.069, "energy_above_hull_meV_per_atom": 15, "cohesive_energy_eV_per_atom": 5.36, "band_gap_eV": 0.0, "states_at_fermi_level_per_eV_per_atom": 0.69, "unenhanced_sommerfeld_coefficient_mJ_per_K2_per_mol_of_atoms": 1.62, "density_g_per_cm3": 8.99, "volume_Å3_per_atom": 12.97, "magnetic_order": "ferromagnetic", "kind_of_order_is_decided_in_this_method": true, "net_moment_μB_per_formula_unit": 3.34, "dimensions_of_bonding": 3, "is_polar": false, "nearest_neighbours_Å": {"Co–Co": 2.4, "Nb–Co": 2.81}, "neighbours": {"Nb": "12 Co at 2.81 Å and 4 Nb at 2.93 Å", "Co": "6 Co at 2.40 Å and 6 Nb at 2.81 Å [icosahedron]"}, "lowest_mixture_of_other_formulas": [{"formula": "NbCo", "space_group": "Pm-3m", "share_of_atoms": 0.667, "formation_energy_eV_per_atom": -0.127, "structure_is_from": "the Materials Project"}, {"formula": "Co", "share_of_atoms": 0.333}], "energy_above_that_mixture_meV_per_atom": 15}, "measured": ["Measured at an unlisted temperature: a = 6.774 Å (Pargeter and Hume-Rothery, Journal of the Less-Common Metals 12, 366, 1967; COD 1525052). The relaxed volume is 0.1% larger.", "The measured melting point is 1748 K (quoted by Grüner, thesis, 2007).", "Measured: Sommerfeld coefficient 6.3 mJ/(K²·mol of atoms) (MgCu2 type).", "Measured: band gap 0 eV (MgCu2 type, a metal, no gap).", "Measured: formation enthalpy -13.7 kcal/mol (298 K).", "Measured: volume 12.95 Å³/atom (diffraction)."], "notes_on_the_results": {"notes": ["Another structure of this formula, one from the Materials Project in space group P6_3/mmc, lies 1 meV per atom above the crystal, which counts as a tie, and has nearly the same volume.", "The relaxed crystal is itself among the listed phases, one from the Materials Project, and the Materials Project or the COD lists a sample in its space group."]}, "run_times": {"relaxation_and_ground_state": ["r²SCAN single point, 9 runs: from 2 s (6 atoms, 8×8×8 k-mesh, light settings) to 62 s (6 atoms, 1,152 k-points, spin-polarised) on 4 vCPUs (AMD EPYC), summing to 3.9 min.", "r²SCAN single point (12 atoms, 784 k-points, spin-polarised): 43 s on 16 vCPUs (Intel Xeon).", "r²SCAN relaxation (6 atoms, 8×8×8 k-mesh, spin-polarised, 5 steps): 32 s on 4 vCPUs (AMD EPYC).", "r²SCAN relaxation, 2 runs (spin-polarised): 76 s (6 atoms, 8×8×8 k-mesh, 8 steps) and 91 s (12 atoms, 256 k-points, 7 steps) on 16 vCPUs (Intel Xeon).", "r²SCAN single point with band energies (6 atoms, 11×11×11 k-mesh, bands at 108 k-points, spin-polarised): 44 s on 4 vCPUs (AMD EPYC).", "Together these used 77 vCPU-minutes."]}}